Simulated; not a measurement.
{"formula": "Ti4Fe2O", "space_group": "Fd-3m", "property": "plasma frequency and Fermi velocity", "method": {"name": "r²SCAN", "program": "The DFT code and BoltzTraP2 26.3.1", "known_error": "In our tests on 28 metals, its plasma frequencies missed the measured ones by 13% in the median and were mostly too high, most of all in the magnets Fe and FeSn, at 1.7 and 2.6 times the measured."}, "notes": ["BoltzTraP2 interpolated the bands from 29 irreducible k-points. The sums over the Fermi surface are at 300 K, without spin–orbit coupling. The plasma frequency is Drude's, unscreened. All electrons are taken to have one mean free path λ, which isn't calculated. Correlations that make electrons heavier are left out.", "These are the figures of the magnetic order that is given, and can change much with that order.", "The remaining notes are on the crystal's structure and ground state.", "r²SCAN can give a metal moments that are too large, or that the real one lacks, and can choose the wrong order."], "values": {"plasma_frequency_eV": 1.49, "rms_fermi_velocity_1e5_m_per_s": 1.84, "resistivity_times_mean_free_path_1e-16_ohm_m2": 44.1, "spin_polarisation_of_current_percent": 8}, "structure": {"origin_choice": 2, "cell": {"a": 11.317}, "sites": [["Ti", "16c", 0, 0, 0], ["Ti", "48f", 0.438, 0.125, 0.125], ["Fe", "32e", 0.2087, 0.2087, 0.2087], ["O", "16d", 0.5, 0.5, 0.5]], "relaxed_in": "r²SCAN", "starting_structure": "a measured one from the Crystallography Open Database"}, "ground_state": {"method": "r²SCAN", "program": "dft", "energy_above_hull_meV_per_atom": 25, "magnetic_order": "ferrimagnetic"}, "notes_on_the_results": {"notes": ["The mean plasma frequency is 1.10 eV for the majority spin and 1.01 eV for the minority spin, which add in squares. In these sums the two spins have 0.12 and 0.20 states per eV and atom, with root-mean-square velocities of 2.19 and 1.59 × 10⁵ m/s. With one relaxation time, the current's spin polarisation is 8%, in favour of the majority spin."]}, "run_times": {"this_property": ["r²SCAN single point with band energies, 4 runs (28 atoms, 6×6×6 k-mesh, spin-polarised): from 32 s (bands at 16 k-points) to 4.1 min (bands at 160 k-points) on 16 vCPUs, summing to 6.8 min.", "BoltzTraP2, band interpolation and Boltzmann transport, 2 runs (28 atoms): 9 s (24 bands, 16 irreducible k-points) and 10 s (25 bands, 29 irreducible k-points) on 4 vCPUs (AMD EPYC).", "Together these used 1.8 vCPU-hours."]}}